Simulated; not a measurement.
{"title": "Selective deposition: Ru(tmm)(CO)₃ [tricarbonyl(trimethylenemethane)ruthenium] on a layer of the inhibitor BuSH [butanethiol] on Si(100)-(2×1), with one NH₂ and one H on each dimer, and every NH₂ on the same side of the row", "layer": {"each_molecule_binds_by": "BuSH + NH₂* → C₄H₉S* + NH₃", "molecules_in_the_full_cell": 4, "molecules_per_nm2": 3.4, "note": "The layer is taken as given here, whether or not it would form and last at a process's temperature."}, "notation": "A star marks what is bound to the surface, and an inhibitor's group is written as its formula in square brackets.", "series": [{"series": "Selective deposition: Ru(tmm)(CO)₃ [tricarbonyl(trimethylenemethane)ruthenium] on a layer of BuSH [butanethiol] on each surface", "what_changes": "the surface"}, {"series": "Selective deposition: each precursor on a layer of BuSH [butanethiol] on Si(100)-(2×1), with one NH₂ and one H on each dimer, and every NH₂ on the same side of the row", "what_changes": "the precursor"}, {"series": "Selective deposition: Ru(tmm)(CO)₃ [tricarbonyl(trimethylenemethane)ruthenium] on a layer of each inhibitor on Si(100)-(2×1), with one NH₂ and one H on each dimer, and every NH₂ on the same side of the row", "what_changes": "the inhibitor"}], "method": {"slab": "The slab was cut from the bulk crystal, with 7 atomic layers and an H-capped back. The lowest 2 layers and their H are held. The top's arrangement is the lowest in DFT of several that annealing with the learned potential PET-MAD-S proposed. Learned potentials proposed the layer's packing. For this record DFT relaxed all but the 32 held atoms of the slab's 132 (Si₅₆C₁₆H₅₆S₄), in a periodic cell of 10.87 by 10.87 Å at 90° (1.18 nm²) that is 35 Å high. Those atoms and that height are the full layer's.", "dft": "Plane-wave PAW DFT, with a cutoff of 540 eV (around which the plane waves fade out), a 2×2 mesh of k-points shifted from Γ by 0.5 and 0.5 of a step, Gaussian smearing of 0.01 eV and a dipole correction. Each gas is one molecule in a box, at the same cutoff. Structures were converged on r²SCAN+rVV10's own forces, to 0.05 eV/Å, or at worst 0.1, unless a doubt says otherwise, by our optimiser, in which a learned potential only chooses the next point. Each energy is then a single point with a search for lower electronic states, magnetic ones included. The values in HSE06-D3(BJ), optB88-vdW and rev-vdW-DF2 are such single points on r²SCAN+rVV10's structures, and not those methods' own minima or saddles.", "search": "The structures were proposed by the potential PET-MAD (PET-MAD-S 1.6, learned from r²SCAN without spin), with D3(BJ) added. For binding, the whole precursor was dropped on the layer from up to 32 starts, and the lowest were briefly annealed with the layer. A reaction's own start counts as bound too, unless the potential's way in to it has a hump that would hinder it. A lower start behind such a hump is noted, or listed as a reaction if it binds by over 1.8 eV. Each search's energies count from the lowest, in DFT, of a few forms of the layer alone, among them any lower one that it had itself made. These reactions were searched, unless a note says otherwise: the sort that is fastest on the clean face and up to two others, at the roomiest places that the layer leaves, and the likeliest of a few sorts of attack on the inhibitor. For each, the precursor was lowered into the layer from up to 32 starts, held with its bonds half made, and annealed. The lowest structures were climbed to saddles, or scanned along those bonds. Where the top was low, the precursor was also drawn back out by stages, to look for a higher point on its way in. DFT then converged the best path's top and its products, but didn't follow the path between them. A saddle has a negative curvature in DFT along the reacting bonds, and may have soft unstable motions besides. Where none was reached, the top is a structure that springs held, without the springs' energy, which can lie above or below the true saddle. Where the way in has a top too, the values are for the one whose free energy at 500 K is estimated to be higher, and each rate takes whichever is higher by its own method and temperature. A second learned potential also annealed some of the best structures, and its structure is used where DFT found that clearly lower. A lower pose or path, or another reaction altogether, may exist.", "warnings": "The optimiser's points go through the program's interface for dynamics, which can warn of a trajectory's energy whenever the search jumps to an unrelated structure. A real change of electronic state at a given structure shows against its single point, and is then listed as a doubt.", "states": "All of these are r²SCAN+rVV10's, unless a key names another method. An atom's number is its place in the cell, and a bonded neighbour is any atom within about 1.3 times the sum of the covalent radii, which at a saddle can be a mere contact. Energies count from the surface before the step, with any arriving gas far away. Bader's charges are left out where their basins were doubtful, and on a slab with covalent bonds between like atoms, where their signs can mislead. Löwdin's are on another scale, and are too positive by the electrons that their orbitals miss, as their mean shows. Atoms' moments are Hirshfeld's. A slab's gap and edges are those of the whole thin slab at its k-points, surface states and underside included, so they aren't the material's own. Those points omit Γ, so they can overstate even the slab's gap, and serve only to compare states. The dipole is the whole cell's, and is positive where its positive end is on top. The room above a site is the mean distance to the inhibitors' nearest heavy atom from points 1.5, 3 and 4.5 Å above it, each counted up to 6 Å. Positions are those of the precursor and the atoms that hold it, with the vacuum along +z.", "rates": "Rates are by transition-state theory, from each named method's energies on r²SCAN+rVV10's structures, with a value for each temperature. The spread is the range of the methods' logarithms. rev-vdW-DF2 and optB88-vdW are close kin, so their agreement shows little. Gases are ideal, with their translation, rigid rotation, symmetry number and spin. Estimated vibrations come from a rule of ours, which turns a gas's rigid motions into soft vibrations and is fitted to calculated ones, so their prefactors are only typical ones. On 919 calculated states, most of them outside that fit, it misses the free energy's thermal part by 12% on average (about 13-fold in a rate at 280 °C), and by far more with bulky ligands, so it's shifted to match a like calculated state where there is one. For a bulky precursor that is bonded or reacting on an insulator's layer, that shift instead comes from fits of ours to how tightly its structure is held, made on about 4,000 calculated states. With each face left out in turn, they miss those states' thermal part by 5% on average (about threefold in a rate at 250 °C). They're less sure in the most crowded states, and at a top that is no saddle. Every site is taken to cover 0.2 nm², to match the calculated one, to ignore its neighbours and to trap each molecule that strikes it while it's empty. Desorption follows from that by detailed balance. “At once” marks a constant over kT/h, about 10¹³ s⁻¹, where this theory fails and no spread is given. A reaction's rate is how fast an unreacted site is converted for good, if that were its only reaction. A product can fall back until its by-product leaves, or until a further step uses it up, which is assumed to take a second. Only the time that a site spends unreacted is counted, so a rate can exceed that step's. The rate includes the wait for a molecule, so it can't exceed the collisions, and methods that all reach that limit may still differ on the barrier. Tunnelling, other conformers and a weakly bound molecule's free gliding are left out, so the spread isn't the whole error. These are single steps on an ideal face, and not rates of growth."}, "known_errors": ["This method's transition states missed our check against measurements: r²SCAN+rVV10 put 18 of 19, mostly of small molecules on silicon and metals, lower against the gas than experiments do, and was off by 0.38 eV on average (76% of their mean size, or 3.7 decades in a rate at 250 °C), and rev-vdW-DF2 by 0.30 eV (59%). A second check judged r²SCAN+rVV10's mean errors by pass marks that we fixed beforehand. Its measurements are mostly of small molecules, and its desorptions mostly of weakly bound ones, near 200 K. The 55 free-energy barriers to desorption from metals were 22% off, mostly too high, which passes, but is no better than guessing one value for all (rev-vdW-DF2 was 30% off, mostly too low, and misses). Without Au and Ag r²SCAN+rVV10's error is 32%, which would miss. The 31 on bare oxides and graphite were 18% off, which passes (rev-vdW-DF2 was 29% off, and misses). The 20 prefactors of desorption were 1.5 decades off, mostly too high, which only just passes, but is no better than guessing one value for all. The 16 free-energy barriers to a first reaction on metals were 26% off, mostly too low, which misses (rev-vdW-DF2 was 26% off, mostly too low, and misses). The 14 free-energy barriers to a layer's decomposition on metals were 51% off, mostly too high, which misses, and is no better than guessing one value for all (rev-vdW-DF2 was 50% off, and misses). The worst was four times too high, in a perfect layer that left its fragments no free site, and 3 more layers gave no value. The 10 chances that a precursor reacts at a collision were 4.2 decades off, too high in 8, which misses, and is no better than guessing one value for all (rev-vdW-DF2 was 4.0 decades off, too high in 8, and misses). About half of those references are our estimates from the dose that saturates a face, whereas the calculation is for its best site. The 12 chances that H₂ or CH₄ reacts at a collision with a metal were 1.6 decades off, too high in 12, which passes (rev-vdW-DF2 was 1.0 decades off, too high in 10, and passes). The 43 full layers' densities were 27% off, which misses. On metals the outcome was right for 42 of 43 molecules that react on heating, and 18 of 27 that leave whole, which misses. Another 5 of its slowest cases hadn't ended. No rate was checked for a precursor of Mo, Ru or Hf, on a native oxide, or for any precursor on a layer.", "The layer is one packing in a small periodic cell, on an ideal slab, and a missing molecule repeats in every cell. A real layer has a range of gaps, and boundaries and dirt, and can spread aside to make room. A co-reactant can also change it, as by hydrolysing a silane's remaining ligands. So these numbers don't say whether a real film grows. No barrier in a layer has been checked against a measurement.", "Forty cases on layers were searched again, from another seed and with twice the effort. In r²SCAN+rVV10, 76 bound states moved by 0.06 eV on average (5% of the binding), and three were lower by 0.2 to 0.9 eV. 126 reactions' tops moved by 0.15 eV (13% of their mean distance from the gas's level): 12 were lower by 0.2 to 1.3 eV, and 14 higher by 0.2 to 1.0. So the fastest rate at 250 °C moved over a hundredfold on 17 of 75 faces. Both searches share their potentials and their rules for sites, and can miss the same path.", "Outside the rates, energies are electronic ones, extrapolated to no smearing, with no zero-point, thermal or entropy terms and no spin–orbit coupling. They hold for this slab and coverage, and the slab's size wasn't varied for this case.", "These are calculated steps on ideal slabs, and no forecast of whether or where a film grows, even where the methods agree. A rule that we built on such steps called 22 of 50 published cases of selective deposition rightly (44%), where always saying “no selectivity” gets 25."], "on_the_full_layer": {"the_layer_alone": {"room_above_the_roomiest_site_Å": 2.5, "loewdin_charges_e": {"mean of all atoms": 0.03}, "gap_eV": {"r²SCAN+rVV10": 1.46, "HSE06-D3(BJ)": 1.92}, "band_edges_from_the_vacuum_eV": {"r²SCAN+rVV10": {"highest_filled": -4.84, "lowest_empty": -3.38}, "HSE06-D3(BJ)": {"highest_filled": -5.16, "lowest_empty": -3.24}}, "dipole_e_Å": 0.15}, "binding": {"value": {"quantity": "adsorption energy of the whole precursor, which is negative where it binds", "eV": {"r²SCAN+rVV10": -0.47, "HSE06-D3(BJ)": -0.48, "optB88-vdW": -0.61, "rev-vdW-DF2": -0.41}, "agreement": "The slab's 4 methods with dispersion agree on the sign, and span 0.20 eV, or 43% of r²SCAN+rVV10's value."}, "held_by": "no bond or hydrogen bond, going by distances", "shortest_distances_Å": {"its C to an inhibitor's H": 2.74}, "height_of_its_Ru_above_the_undisturbed_layer's_highest_heavy_atom_Å": 2.7}, "reactions": [{"sort": "loss of its CO to the gas", "equation": "Ru(tmm)(CO)₃ → Ru(tmm)(CO)₂* + CO"}, {"sort": "addition of the face's Si–H to its tmm ligand and its Ru", "equation": "Si–H* + Ru(tmm)(CO)₃ → Si–Ru(CO)₃(tmm·H)*"}, {"sort": "an attack at a lone pair of the inhibitor's S", "equation": "[C₄H₉S]* + Ru(tmm)(CO)₃ → [C₄H₉S]Ru(tmm)(CO)₂* + CO", "outcome": "DFT converged a saddle. On the way in between the inhibitors, the potential found no hump that lay above both its own top of the reaction and a level 1.1 eV under the gas.", "doubts": ["Its by-product was started where a simple model of dispersion holds it well, so it may bind more strongly elsewhere on the surface.", "Some of these results are doubtful; see the notes after them."], "values": [{"quantity": "energy of the saddle, from the layer and the gas apart", "eV": {"r²SCAN+rVV10": 1.7, "HSE06-D3(BJ)": 1.71, "optB88-vdW": 1.33, "rev-vdW-DF2": 1.73}, "agreement": "The slab's 4 methods with dispersion agree on the sign, and span 0.40 eV, or 24% of r²SCAN+rVV10's value."}, {"quantity": "barrier, from the bound precursor to the saddle", "eV": {"r²SCAN+rVV10": 2.17, "HSE06-D3(BJ)": 2.19, "optB88-vdW": 1.95, "rev-vdW-DF2": 2.14}, "agreement": "The slab's 4 methods with dispersion span 0.24 eV, or 11% of r²SCAN+rVV10's value."}, {"quantity": "reaction energy with all the products on the surface, from the layer and the gas apart", "eV": {"r²SCAN+rVV10": 0.76, "HSE06-D3(BJ)": 0.64, "optB88-vdW": 0.43, "rev-vdW-DF2": 0.79}, "agreement": "The slab's 4 methods with dispersion agree on the sign, and span 0.36 eV, or 47% of r²SCAN+rVV10's value."}, {"quantity": "reaction energy with its last product in the gas, from the layer and the gas apart", "eV": {"r²SCAN+rVV10": 0.88, "HSE06-D3(BJ)": 0.77, "optB88-vdW": 0.6, "rev-vdW-DF2": 0.9}, "agreement": "The slab's 4 methods with dispersion agree on the sign, and span 0.30 eV, or 34% of r²SCAN+rVV10's value."}], "states": [{"state": "the reaction's top", "energy_eV": 1.7, "lengths_Å": {"Ru133–S81": 2.49, "Ru133–C144": 2.77}, "height_of_its_Ru_above_the_undisturbed_layer's_highest_heavy_atom_Å": -1.2, "bonded_neighbours_Å": {"S81": "C80 1.83, Si50 2.21, Ru133 2.49", "Ru133": "C148 1.79, C146 1.90, C137 2.14, C136 2.20, C135 2.34, S81 2.49", "C144": "O145 1.13"}, "loewdin_charges_e": {"S81": 0.04, "Ru133": 0.67, "C144": 0.2, "mean of all atoms": 0.04}, "gap_eV": {"r²SCAN+rVV10": 1.19, "HSE06-D3(BJ)": 1.61}, "dipole_e_Å": -0.07}, {"state": "the products on the surface", "energy_eV": 0.76, "lengths_Å": {"Ru133–S81": 2.47, "Ru133–C144": 5.14}, "height_of_its_Ru_above_the_undisturbed_layer's_highest_heavy_atom_Å": -1.2, "bonded_neighbours_Å": {"S81": "C80 1.84, Si50 2.22, Ru133 2.47", "Ru133": "C148 1.86, C146 1.88, C135 2.08, C137 2.19, C136 2.26, C134 2.28, S81 2.47", "C144": "O145 1.13"}, "loewdin_charges_e": {"S81": 0.07, "Ru133": 0.69, "C144": 0.27, "mean of all atoms": 0.04}, "gap_eV": {"r²SCAN+rVV10": 1.53, "HSE06-D3(BJ)": 1.98}, "dipole_e_Å": 0.07}, {"state": "the surface without what leaves", "energy_eV": 0.88, "lengths_Å": {"Ru133–S81": 2.47}, "height_of_its_Ru_above_the_undisturbed_layer's_highest_heavy_atom_Å": -1.2, "bonded_neighbours_Å": {"S81": "C80 1.84, Si50 2.22, Ru133 2.47", "Ru133": "C148 1.86, C146 1.88, C135 2.08, C137 2.19, C136 2.25, C134 2.28, S81 2.47"}, "loewdin_charges_e": {"S81": 0.07, "Ru133": 0.69, "mean of all atoms": 0.04}, "gap_eV": {"r²SCAN+rVV10": 1.53, "HSE06-D3(BJ)": 1.98}, "dipole_e_Å": 0.09}], "positions_Å": {"the reaction's top": "Si50 5.97 7.61 15.01; C80 5.28 9.88 17.21; S81 5.26 8.05 17.06; Ru133 6.56 7.03 18.93; C134 5.50 8.17 21.76; C135 6.65 7.99 21.07; C136 7.12 8.87 20.00; C137 7.34 6.71 20.91; H138 5.11 7.39 22.41; H139 4.95 9.10 21.71; H140 8.20 9.01 19.95; H141 6.57 9.79 19.83; H142 8.42 6.75 20.92; H143 6.94 5.85 21.46; C144 4.27 5.96 20.04; O145 4.09 5.12 20.79; C146 6.30 5.23 18.38; O147 6.28 4.13 18.06; C148 8.19 7.07 18.18; O149 9.25 7.06 17.72"}, "notes_on_the_results": {"doubts": ["Its saddle wasn't followed down to the reactants and the products."]}}], "not_searched": ["The clean face's reaction N–H* + Ru(tmm)(CO)₃ → N–Ru(CO)₃(tmm·H)* wasn't searched here."], "rates": {"celsius": [150, 250, 350], "gas_pressure_Pa": 10, "log10_collisions_with_a_site_per_second": [4.2, 4.2, 4.1], "the_whole_molecule": {"vibrations": "estimated", "entropy_of_adsorption_J_per_mol_K_at_250_C_and_1_bar": -184, "desorption": {"log10_rate_constant_per_second": {"r²SCAN+rVV10": ["at once", "at once", "at once"], "rev-vdW-DF2": ["at once", "at once", "at once"], "optB88-vdW": [11.6, 12.7, "at once"], "HSE06-D3(BJ)": ["at once", "at once", "at once"]}}, "log10_share_of_sites_taken_if_it_did_not_react": {"r²SCAN+rVV10": [-9.0, -9.9, -10.5], "rev-vdW-DF2": [-9.8, -10.5, -11.0], "optB88-vdW": [-7.3, -8.6, -9.3], "HSE06-D3(BJ)": [-9.0, -9.9, -10.5], "spread": [2.5, 1.9, 1.7]}}, "reactions": [{"equation": "Ru(tmm)(CO)₃ → Ru(tmm)(CO)₂* + CO"}, {"equation": "Si–H* + Ru(tmm)(CO)₃ → Si–Ru(CO)₃(tmm·H)*"}, {"equation": "[C₄H₉S]* + Ru(tmm)(CO)₃ → [C₄H₉S]Ru(tmm)(CO)₂* + CO, where the inhibitor's group is in square brackets", "vibrations": "estimated", "over_its_transition_state_from_the_bound_molecule": {"log10_prefactor_per_second_at_250_C": 12.9, "arrhenius_activation_energy_eV_at_250_C": {"r²SCAN+rVV10": 2.14, "rev-vdW-DF2": 2.11, "optB88-vdW": 1.92, "HSE06-D3(BJ)": 2.16}, "log10_rate_constant_per_second": {"r²SCAN+rVV10": [-12.6, -7.7, -4.4], "rev-vdW-DF2": [-12.2, -7.4, -4.2], "optB88-vdW": [-9.9, -5.6, -2.6], "HSE06-D3(BJ)": [-12.8, -7.9, -4.5], "spread": [2.9, 2.3, 1.9]}}, "log10_reverse_rate_constant_per_second": {"r²SCAN+rVV10": [1.4, 3.5, 5.0], "rev-vdW-DF2": [1.4, 3.5, 4.9], "optB88-vdW": [1.8, 3.9, 5.2], "HSE06-D3(BJ)": [-0.1, 2.3, 3.9], "spread": [1.9, 1.6, 1.3]}, "desorption_of_its_by_product": "at once", "log10_chance_that_a_colliding_molecule_reacts_before_it_leaves": {"r²SCAN+rVV10": [-25.9, -21.8, -19.1], "rev-vdW-DF2": [-26.2, -22.1, -19.3], "optB88-vdW": [-21.5, -18.3, -16.1], "HSE06-D3(BJ)": [-26.0, -21.9, -19.1], "spread": [4.7, 3.8, 3.2]}, "log10_rate_per_site_per_second_if_it_were_the_only_reaction": {"r²SCAN+rVV10": [-21.6, -17.7, -14.9], "rev-vdW-DF2": [-22.0, -18.0, -15.2], "optB88-vdW": [-17.3, -14.1, -12.0], "HSE06-D3(BJ)": [-21.7, -17.7, -15.0], "spread": [4.7, 3.9, 3.2]}}]}}, "on_the_layer_with_one_molecule_missing": {"the_layer_alone": {"room_above_the_roomiest_site_Å": 3.6, "loewdin_charges_e": {"mean of all atoms": 0.04}, "gap_eV": {"r²SCAN+rVV10": 1.53, "HSE06-D3(BJ)": 1.98}, "band_edges_from_the_vacuum_eV": {"r²SCAN+rVV10": {"highest_filled": -4.8, "lowest_empty": -3.27}, "HSE06-D3(BJ)": {"highest_filled": -5.11, "lowest_empty": -3.13}}, "dipole_e_Å": 0.24}, "binding": {"value": {"quantity": "adsorption energy of the whole precursor, which is negative where it binds", "eV": {"r²SCAN+rVV10": -0.6, "HSE06-D3(BJ)": -0.6, "optB88-vdW": -0.82, "rev-vdW-DF2": -0.55}, "agreement": "The slab's 4 methods with dispersion agree on the sign, and span 0.27 eV, or 45% of r²SCAN+rVV10's value."}, "held_by": "no bond or hydrogen bond, going by distances", "shortest_distances_Å": {"its H to an inhibitor's S": 2.74}, "height_of_its_Ru_above_the_undisturbed_layer's_highest_heavy_atom_Å": 0.7}, "reactions": [{"sort": "loss of its CO to the gas", "equation": "Ru(tmm)(CO)₃ → Ru(tmm)(CO)₂* + CO"}, {"sort": "addition of the face's Si–H to its tmm ligand and its Ru", "equation": "Si–H* + Ru(tmm)(CO)₃ → Si–Ru(CO)₃(tmm·H)*"}, {"sort": "an attack at a lone pair of the inhibitor's S", "equation": "[C₄H₉S]* + Ru(tmm)(CO)₃ → [C₄H₉S]Ru(tmm)(CO)₂* + CO"}], "not_searched": ["The clean face's reaction N–H* + Ru(tmm)(CO)₃ → N–Ru(CO)₃(tmm·H)* wasn't searched here."], "rates": {"celsius": [150, 250, 350], "gas_pressure_Pa": 10, "log10_collisions_with_a_site_per_second": [4.2, 4.2, 4.1], "the_whole_molecule": {"vibrations": "estimated", "entropy_of_adsorption_J_per_mol_K_at_250_C_and_1_bar": -184, "desorption": {"log10_prefactor_per_second_at_250_C": 17.6, "arrhenius_activation_energy_eV_at_250_C": {"r²SCAN+rVV10": 0.49, "optB88-vdW": 0.7, "HSE06-D3(BJ)": 0.48}, "log10_rate_constant_per_second": {"r²SCAN+rVV10": [11.7, 12.8, "at once"], "rev-vdW-DF2": [12.4, "at once", "at once"], "optB88-vdW": [9.1, 10.8, 11.8], "HSE06-D3(BJ)": [11.8, 12.9, "at once"], "spread": [3.3, null, null]}}, "log10_share_of_sites_taken_if_it_did_not_react": {"r²SCAN+rVV10": [-7.5, -8.7, -9.4], "rev-vdW-DF2": [-8.1, -9.2, -9.9], "optB88-vdW": [-4.9, -6.6, -7.7], "HSE06-D3(BJ)": [-7.5, -8.7, -9.5], "spread": [3.2, 2.6, 2.2]}}, "reactions": [{"equation": "Ru(tmm)(CO)₃ → Ru(tmm)(CO)₂* + CO"}, {"equation": "Si–H* + Ru(tmm)(CO)₃ → Si–Ru(CO)₃(tmm·H)*"}, {"equation": "[C₄H₉S]* + Ru(tmm)(CO)₃ → [C₄H₉S]Ru(tmm)(CO)₂* + CO, where the inhibitor's group is in square brackets", "vibrations": "estimated", "over_its_transition_state_from_the_bound_molecule": {"log10_prefactor_per_second_at_250_C": 12.7, "arrhenius_activation_energy_eV_at_250_C": {"r²SCAN+rVV10": 1.89, "rev-vdW-DF2": 1.83, "optB88-vdW": 1.74, "HSE06-D3(BJ)": 1.88}, "log10_rate_constant_per_second": {"r²SCAN+rVV10": [-9.8, -5.5, -2.6], "rev-vdW-DF2": [-9.1, -5.0, -2.1], "optB88-vdW": [-8.0, -4.1, -1.4], "HSE06-D3(BJ)": [-9.7, -5.4, -2.5], "spread": [1.8, 1.4, 1.2]}}, "log10_reverse_rate_constant_per_second": {"r²SCAN+rVV10": [8.9, 9.6, 10.1], "rev-vdW-DF2": [9.4, 10.1, 10.5], "optB88-vdW": [9.4, 10.0, 10.5], "HSE06-D3(BJ)": [8.2, 9.1, 9.7], "spread": [1.2, 1.0, 0.8]}, "log10_chance_that_a_colliding_molecule_reacts_before_it_leaves": {"r²SCAN+rVV10": [-21.5, -18.3, -16.1], "rev-vdW-DF2": [-21.5, -18.3, -16.1], "optB88-vdW": [-17.2, -14.8, -13.2], "HSE06-D3(BJ)": [-21.4, -18.3, -16.1], "spread": [4.3, 3.5, 2.9]}, "log10_rate_per_site_per_second_if_it_were_the_only_reaction": {"r²SCAN+rVV10": [-17.2, -14.1, -12.0], "rev-vdW-DF2": [-17.3, -14.2, -12.0], "optB88-vdW": [-12.9, -10.7, -9.1], "HSE06-D3(BJ)": [-17.2, -14.1, -12.0], "spread": [4.4, 3.5, 2.9]}}]}}, "run_times": ["annealing of the layer with the learned potential PET-MAD and D3(BJ), 2 runs (121 to 132 atoms): 238 to 327 s each on 16 vCPUs (Intel Xeon).", "search for the precursor's poses on the layer with the learned potential PET-MAD and D3(BJ), 2 runs (138 to 149 atoms): 681 to 809 s each on 16 vCPUs (AMD EPYC).", "search for the precursor's reaction in the layer with the learned potential PET-MAD and D3(BJ), 6 runs (138 to 149 atoms): 2,593 to 3,804 s each on 16 vCPUs (AMD EPYC).", "r²SCAN+rVV10 relaxation of a molecule in the DFT code, with the learned potential PET-MAD choosing the steps, 2 runs (2 to 17 atoms): 14 to 42 s each on 8 vCPUs (AMD EPYC).", "r²SCAN+rVV10 single point of a molecule in the DFT code, with a search for lower electronic states, 2 runs (2 to 17 atoms): 18 to 45 s each on 8 vCPUs (AMD EPYC).", "r²SCAN+rVV10 relaxation, with the learned potential PET-MAD choosing the steps, 30 runs (121 to 149 atoms): 33 to 612 s each on 16 vCPUs (AMD EPYC, Intel Xeon).", "anneals by molecular dynamics, and relaxations with a learned potential, and not DFT, 10 runs (138 to 149 atoms): 38 to 105 s each on one shared H100.", "r²SCAN+rVV10 single point, with a search for lower electronic states, 24 runs (121 to 149 atoms): 158 to 1,193 s each on 16 vCPUs (AMD EPYC, Intel Xeon).", "r²SCAN+rVV10 search for a saddle in the DFT code, with the learned potential PET-MAD choosing the steps, 14 runs (138 to 149 atoms): 262 to 2,742 s each on 16 vCPUs (AMD EPYC, Intel Xeon).", "rev-vdW-DF2 single point, with a search for lower electronic states, 4 runs (121 to 149 atoms): 54 to 404 s each on 16 vCPUs (AMD EPYC).", "optB88-vdW single point, with a search for lower electronic states, 4 runs (121 to 149 atoms): 59 to 113 s each on 16 vCPUs (AMD EPYC).", "HSE06-D3(BJ) single point, with a search for lower electronic states, 4 runs (121 to 149 atoms): 404 to 467 s each on 16 vCPUs (AMD EPYC).", "rev-vdW-DF2 single point of a molecule in the DFT code, with a search for lower electronic states, 2 runs (2 to 17 atoms): 12 to 36 s each on 8 vCPUs (AMD EPYC).", "optB88-vdW single point of a molecule in the DFT code, with a search for lower electronic states, 2 runs (2 to 17 atoms): 10 to 38 s each on 8 vCPUs (AMD EPYC).", "HSE06-D3(BJ) single point of a molecule in the DFT code, with a search for lower electronic states (17 atoms): 16 s on one H200.", "HSE06-D3(BJ) single point of a molecule in the DFT code, with a search for lower electronic states (2 atoms): 11 s on 8 vCPUs (AMD EPYC).", "rev-vdW-DF2 single points on 9 structures in the DFT code, with a search for lower electronic states, 2 runs (138 to 149 atoms): 794 to 846 s each on 16 vCPUs (AMD EPYC).", "optB88-vdW single points on 9 structures in the DFT code, with a search for lower electronic states, 2 runs (138 to 149 atoms): 902 to 1,759 s each on 16 vCPUs (AMD EPYC, Intel Xeon).", "HSE06-D3(BJ) single points on 9 structures in the DFT code, with a search for lower electronic states, 2 runs (138 to 149 atoms): 4,544 to 4,796 s each on 16 vCPUs (AMD EPYC).", "a run of the DFT code that needed more memory, 2 runs (138 to 149 atoms): 1,119 to 3,587 s each on 16 vCPUs (AMD EPYC).", "ωB97M-V single point, with a search for lower electronic states, 2 runs (138 to 149 atoms): 2,364 to 3,266 s each on 32 vCPUs (AMD EPYC, Intel Xeon)."]}